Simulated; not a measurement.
{"formula": "CeOF", "space_group": "P4/nmm", "property": "magnetic ground state among collinear orders", "method": {"name": "r²SCAN+U (U = 1 eV on Ce)", "program": "dft", "known_error": "On oxides and halides of Ce and uranium we have tested it on only two measured magnets, which are too few to give its error."}, "notes": ["The moments are spins alone, and a site's is that within a sphere whose radius is about 0.4 of its atom's shortest bond.", "In our tests on UO₂, CeO₂ and CeF₃, the gap in r²SCAN+U was about 1 to 3 eV too narrow (against the measured gaps in Chen and Kaltsoyannis, J. Phys. Chem. C 126, 11426, 2022; Lukens et al., Chemical Science, 2023; and Itoh et al., Journal of Luminescence, 2009)."], "caution": "Some of these results are doubtful; see the notes after them.", "values": {"magnetic_order": "ferromagnetic", "kind_of_order_is_decided_in_this_method": false, "net_moment_μB_per_formula_unit": 1.0, "magnetisation_T": 0.25, "site_moments_μB": {"Ce": 0.93}, "list_of_orders": [{"order": "parallel spins", "energy_meV_per_magnetic_atom": 0}, {"order": "spins opposed in none of the Ce–Ce pairs at 3.78 Å, all at 4.35 Å and all at 5.77 Å", "energy_meV_per_magnetic_atom": 0.2}, {"order": "spins opposed in 1/4 of the Ce–Ce pairs at 3.78 Å, 3/4 at 4.35 Å and all at 5.77 Å", "energy_meV_per_magnetic_atom": 1.0}, {"order": "spins opposed in half of the Ce–Ce pairs at 3.78 Å, half at 4.35 Å and none at 5.77 Å", "energy_meV_per_magnetic_atom": 1.1}, {"order": "spins opposed in all of the Ce–Ce pairs at 3.78 Å, none at 4.35 Å and all at 5.77 Å", "energy_meV_per_magnetic_atom": 2.2}]}, "structure": {"origin_choice": 2, "cell": {"a": 4.034, "c": 5.77}, "sites": [["Ce", "2c", 0.25, 0.25, 0.215], ["O", "2a", 0.75, 0.25, 0], ["F", "2b", 0.75, 0.25, 0.5]], "relaxed_in": "r²SCAN+U (U = 1 eV on Ce)", "starting_structure": "a calculated one from the Materials Project"}, "ground_state": {"method": "r²SCAN+U", "program": "dft", "energy_above_hull_meV_per_atom": 0}, "notes_on_the_results": {"notes": ["By their coarse meshes of k-points, the list's energies can be several meV off.", "The magnetic order is undecided, since the lowest states are too close to rank with confidence. One of them has opposed spins and no net moment, and the values are for another.", "This is the lowest state found from 12 collinear starts. The list's distances and energies, per Ce, are from rougher runs with fewer k-points, on the structure relaxed from parallel spins. With the full k-points, and relaxed only where that promised a gain, the best other state lies 0.2 meV per Ce higher. In the rougher runs, an opposed order at +1.7 meV per Ce has a gap in r²SCAN+U that is 0.16 eV wider than parallel spins'. The list leaves out further states, from +1.4 up.", "An order of the f orbitals shifts atoms by up to 0.04 Å, which is averaged out in the structure that is given. Before that averaging, Ce has 4 O (2 at 2.35 and 2 at 2.39 Å).", "The electrons with a U may settle in several states, and this is the lowest that a search found in this cell. The orbitals with a U have less symmetry than the starting structure, and the atoms were free to follow. The moment on Ce is the spin alone, without the orbital moment, which opposes the spin and is usually larger. A run that starts from free atoms' orbitals, with high parallel spins, ends instead in another insulating state. That lies 37 meV per atom above the lowest state that a search of the orbitals finds, with both on a starting guess that a learned potential had relaxed and DFT hadn't."]}}